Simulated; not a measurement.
{"material": "YGaO₃/Na₀.₅Ag₀.₅SbO₃ on Na₀.₅Ag₀.₅SbO₃(001)", "family": "junctions of perovskite oxides", "design": {"substrate": "Na0.5Ag0.5SbO3", "face": "001", "first": "YGaO3", "second": "Na0.5Ag0.5SbO3"}, "junction": "YGaO₃/Na₀.₅Ag₀.₅SbO₃ on Na₀.₅Ag₀.₅SbO₃(001)", "structure": "perovskite", "substrate": "Na₀.₅Ag₀.₅SbO₃", "face": "(001)", "method": {"program": "dft", "version": "0.2.0 for most permittivities and relaxations of superlattices", "settings": "PAW at 520 eV. Each layer is relaxed in r²SCAN as a strained bulk crystal. Its band edges are those of a dielectric-dependent hybrid, which is PBE0 with its share of exact exchange set once to the inverse of the layer's electronic permittivity in r²SCAN. r²SCAN adds the shifts from a finer k-mesh and from spin–orbit coupling. The potentials at the atoms of an r²SCAN superlattice line up the two layers, whose middles are held while the interfaces relax, and the barriers are the mean of its two interfaces'."}, "check_against_measurements": {"summary": "The barrier for holes was compared with five measured junctions (Schafranek et al., 2011; Treske et al., 2015; Baniecki et al., 2017; Kim et al., 2019; Hoffmann et al., 2026), which are too few for a verdict. Two of the five are photoemission values that their authors think 0.3 and 0.4 eV too small, and two more junctions were left out since laboratories disagree. Its mean error was 0.58 eV in a value, more than the measured values' mean size of 0.34 eV, and 0.43 eV in a change between two junctions, which beats predicting no change (0.73 eV) only through one of the five. Two barriers calculated as 1.1 eV were measured as 0.16 and 0.30 eV, and one calculated as −0.54 eV as 0.15 eV. HSE06, which hadn't been chosen beforehand, did better on the same five, with 0.37 eV in a value and 0.16 eV in a change. The barrier for electrons did worse than predicting no change, with a mean error of 1.2 eV on six junctions, whose values were derived from valence offsets and gaps, or from tunnelling fits that their authors call underestimates (Kim et al., 2017 and 2019; Cho et al., 2021). Alloys and the gaps are unchecked.", "properties": {"barrier for holes": {"bar": "missed, with too few cases, an error in a change of 0.43 eV, against a bar of 0.35 and 0.73 for predicting no change, and an error in a value of 0.58 eV, against a bar of 0.17", "least_change_taken_as_resolved": "0.75 eV"}}, "failed": {"barrier for electrons": "an error in a change of 0.83 eV, against a bar of 0.13 and 0.27 for predicting no change"}}, "warnings": "An alloy is one small ordered cell, the interfaces are undoped, and the atoms don't vibrate. Whether a layer could be grown, or would relax its strain, separate or take another structure, is untested. Each bulk layer keeps a centre of inversion, so a ferroelectric is calculated unpolarised. The superlattice's free planes can polarise. In five junctions with a titanate, barring their moves in the plane changed the r²SCAN line-up by up to 0.05 eV. Relaxed in the DFT code's r²SCAN, eleven alloys' lattice constants lay from 0.1% below to 0.8% above the interpolated ones, so an alloy's strains can be out by that much. Two B cations in equal amounts are in rock-salt order, whose gap may be far from a random alloy's. The layers share an AO plane at one interface and a BO₂ plane at the other, and the barriers are the mean of the two. Those planes leave no charge even where the cations' valences differ, so any electron gas is left out.", "definitions": "The barrier for electrons is the second layer's conduction edge less the first's, and that for holes is the first's valence edge less the second's. Of the four methods, the last is the result, and the only one that the check against measurements speaks of. The substrate only sets the lattice in the plane. Strain is positive under tension, against a lattice that in an alloy is interpolated linearly between calculated ones.", "barriers_from_the_first_layer_into_the_second_eV": {"r²SCAN": {"electrons": -3.405, "holes": -0.719}, "HSE06": {"electrons": -3.646, "holes": -0.56}, "dielectric-dependent hybrid": {"electrons": -3.701, "holes": -0.781}, "that hybrid with spin–orbit coupling": {"electrons": -3.697, "holes": -0.829}}, "calculated_alignment": "straddling (type I)", "layers": [{"material": "YGaO₃", "is_an_ordered_model_of_an_alloy": false, "strains_along_the_cell_vectors_in_the_plane_percent": [1.86, 1.86], "principal_strains_in_the_plane_percent": [1.86, 1.86], "strain_along_the_growth_percent": -1.96, "mean_bonds_A": {"Ga–O": 1.998}, "mean_B_O_B_angles_degrees": {"in the plane": 147.4, "across the plane": 143.6}, "electronic_permittivity_r2scan": 4.23, "share_of_exact_exchange": 0.236, "orbitals_of_the_edges_r2scan": {"valence": {"O 2p": 0.989}, "conduction": {"O 2s": 0.29, "O 2p": 0.129, "Ga 4s": 0.411, "Y 4s": 0.011, "Y 5s": 0.157}}, "gap_eV": {"r²SCAN": 4.575, "HSE06": 5.577, "dielectric-dependent hybrid": 6.168, "that hybrid with spin–orbit coupling": 6.164}, "structure_before_relaxing_A": {"symbols": ["O", "O", "O", "O", "O", "O", "O", "O", "O", "O", "O", "O", "Ga", "Ga", "Ga", "Ga", "Y", "Y", "Y", "Y"], "cell": [[5.474, 0.0, 0.0], [0.0, 5.474, 0.0], [0.0, 0.0, 7.51639]], "positions": [[1.23165, 1.50535, -0.187909], [3.96865, 1.23165, 0.187909], [1.50535, 4.24235, -0.187909], [4.24235, 3.96865, 0.187909], [0.273701, 0.0, 1.879098], [2.463299, 2.737, 1.879098], [1.23165, 1.50535, 3.946104], [3.96865, 1.23165, 3.570286], [1.50535, 4.24235, 3.946104], [4.24235, 3.96865, 3.570286], [-0.273701, 0.0, 5.637293], [3.010701, 2.737, 5.637293], [0.0, 0.0, 0.0], [2.737, 2.737, 0.0], [0.0, 0.0, 3.758195], [2.737, 2.737, 3.758195], [2.737, 0.0, 1.879098], [0.0, 2.737, 1.879098], [2.737, 0.0, 5.637293], [0.0, 2.737, 5.637293]]}, "structure_after_relaxing_A": {"symbols": ["O", "O", "O", "O", "O", "O", "O", "O", "O", "O", "O", "O", "Ga", "Ga", "Ga", "Ga", "Y", "Y", "Y", "Y"], "cell": [[5.474, 0.0, 0.0], [0.0, 5.474, 0.0], [0.0, 0.0, 7.451367]], "positions": [[1.084604, 1.651363, 7.051163], [3.821604, 1.085637, 0.400203], [1.652396, 4.388363, 7.051163], [4.389396, 3.822637, 0.400203], [0.581084, 0.195337, 1.862842], [2.155916, 2.932337, 1.862842], [1.084604, 1.651363, 4.125887], [3.821604, 1.085637, 3.32548], [1.652396, 4.388363, 4.125887], [4.389396, 3.822637, 3.32548], [4.892916, -0.195337, 5.588525], [3.318084, 2.541663, 5.588525], [0.0, 0.0, 0.0], [2.737, 2.737, 0.0], [0.0, -0.0, 3.725683], [2.737, 2.737, 3.725683], [2.802261, -0.326918, 1.862842], [-0.065261, 2.410082, 1.862842], [2.671739, 0.326918, 5.588525], [0.065261, 3.063918, 5.588525]]}}, {"material": "Na₀.₅Ag₀.₅SbO₃", "is_an_ordered_model_of_an_alloy": true, "strains_along_the_cell_vectors_in_the_plane_percent": [0.0, 0.0], "principal_strains_in_the_plane_percent": [0.0, 0.0], "strain_along_the_growth_percent": 0.16, "mean_bonds_A": {"Sb–O": 1.989}, "mean_B_O_B_angles_degrees": {"in the plane": 153.7, "across the plane": 153.4}, "electronic_permittivity_r2scan": 4.91, "share_of_exact_exchange": 0.204, "orbitals_of_the_edges_r2scan": {"valence": {"O 2s": 0.006, "O 2p": 0.382, "Ag 4d": 0.608}, "conduction": {"O 2s": 0.188, "O 2p": 0.403, "Sb 5s": 0.291, "Na 3s": 0.045, "Ag 5s": 0.051, "Ag 4d": 0.02}}, "gap_eV": {"r²SCAN": 0.451, "HSE06": 1.371, "dielectric-dependent hybrid": 1.686, "that hybrid with spin–orbit coupling": 1.638}, "structure_before_relaxing_A": {"symbols": ["O", "O", "O", "O", "O", "O", "O", "O", "O", "O", "O", "O", "Sb", "Sb", "Sb", "Sb", "Na", "Ag", "Na", "Ag"], "cell": [[5.474, 0.0, 0.0], [0.0, 5.474, 0.0], [0.0, 0.0, 7.741]], "positions": [[1.23165, 1.50535, -0.193535], [3.96865, 1.23165, 0.193535], [1.50535, 4.24235, -0.193535], [4.24235, 3.96865, 0.193535], [0.273686, 0.0, 1.93525], [2.463314, 2.737, 1.93525], [1.23165, 1.50535, 4.064035], [3.96865, 1.23165, 3.676965], [1.50535, 4.24235, 4.064035], [4.24235, 3.96865, 3.676965], [-0.273686, 0.0, 5.80575], [3.010686, 2.737, 5.80575], [0.0, 0.0, 0.0], [2.737, 2.737, 0.0], [0.0, 0.0, 3.8705], [2.737, 2.737, 3.8705], [2.737, 0.0, 1.93525], [0.0, 2.737, 1.93525], [2.737, 0.0, 5.80575], [0.0, 2.737, 5.80575]]}, "structure_after_relaxing_A": {"symbols": ["O", "O", "O", "O", "O", "O", "O", "O", "O", "O", "O", "O", "Sb", "Sb", "Sb", "Sb", "Na", "Ag", "Na", "Ag"], "cell": [[5.474, 0.0, 0.0], [0.0, 5.474, 0.0], [0.0, 0.0, 7.753705]], "positions": [[1.185465, 1.547628, 7.369781], [3.854734, 1.126295, 0.271292], [1.619266, 4.347705, 7.482414], [4.288535, 3.926372, 0.383924], [0.451453, 0.141553, 1.938426], [2.295692, 2.773891, 1.938426], [1.185465, 1.547628, 4.260777], [3.854734, 1.126295, 3.605561], [1.619266, 4.347705, 4.148144], [4.288535, 3.926372, 3.492928], [5.022547, -0.141553, 5.815279], [3.178308, 2.700109, 5.815279], [-0.0, -0.0, -0.0], [2.737, 2.737, -0.0], [-0.0, -0.0, 3.876853], [2.737, 2.737, 3.876853], [2.772348, -0.163386, 1.938426], [-0.01386, 2.621721, 1.938426], [2.701652, 0.163386, 5.815279], [0.01386, 2.852279, 5.815279]]}}], "superlattice": {"thicknesses_A": {"Na₀.₅Ag₀.₅SbO₃": 21.3, "YGaO₃": 24.2}, "atoms_held": [1, 3, 6, 8, 11, 14, 17, 20, 23, 26, 29, 31, 34, 36, 39, 42, 45, 48, 51, 53, 56, 59, 63, 66, 70, 73, 76, 79, 82, 85, 89, 92, 95, 98, 102, 105, 108, 111, 115, 118], "structure_before_relaxing_A": {"symbols": ["O", "O", "O", "O", "O", "O", "O", "O", "O", "O", "O", "O", "O", "O", "O", "O", "O", "O", "O", "O", "O", "O", "O", "O", "O", "O", "O", "O", "O", "O", "O", "O", "O", "Sb", "Sb", "Sb", "Sb", "Sb", "Sb", "Sb", "Sb", "Sb", "Sb", "Sb", "Na", "Na", "Na", "Ag", "Ag", "Ag", "Na", "Na", "Ag", "Ag", "Ag", "O", "O", "O", "O", "O", "O", "O", "O", "O", "O", "O", "O", "O", "O", "O", "O", "O", "O", "O", "O", "O", "O", "O", "O", "O", "O", "O", "O", "O", "O", "O", "O", "O", "O", "O", "O", "O", "O", "O", "Ga", "Ga", "Ga", "Ga", "Ga", "Ga", "Ga", "Ga", "Ga", "Ga", "Ga", "Ga", "Ga", "Y", "Y", "Y", "Y", "Y", "Y", "Y", "Y", "Y", "Y", "Y", "Y", "Y"], "cell": [[5.474, 0.0, 0.0], [0.0, 5.474, 0.0], [0.0, 0.0, 45.539632]], "positions": [[1.185465, 1.547628, 45.155707], [1.185465, 1.547628, 7.369781], [1.185465, 1.547628, 15.123486], [3.854734, 1.126295, 8.024997], [3.854734, 1.126295, 15.778702], [1.619266, 4.347705, 45.26834], [1.619266, 4.347705, 7.482414], [1.619266, 4.347705, 15.236119], [4.288535, 3.926372, 8.137629], [4.288535, 3.926372, 15.891334], [0.451453, 0.141553, 1.938426], [0.451453, 0.141553, 9.692131], [0.451453, 0.141553, 17.445836], [2.295692, 2.773891, 1.938426], [2.295692, 2.773891, 9.692131], [2.295692, 2.773891, 17.445836], [1.185465, 1.547628, 4.260777], [1.185465, 1.547628, 12.014482], [1.185465, 1.547628, 19.768187], [3.854734, 1.126295, 3.605561], [3.854734, 1.126295, 11.359266], [3.854734, 1.126295, 19.112971], [1.619266, 4.347705, 4.148144], [1.619266, 4.347705, 11.901849], [1.619266, 4.347705, 19.655554], [4.288535, 3.926372, 3.492928], [4.288535, 3.926372, 11.246633], [4.288535, 3.926372, 19.000338], [5.022547, 5.332447, 5.815279], [5.022547, 5.332447, 13.568984], [3.178308, 2.700109, 5.815279], [3.178308, 2.700109, 13.568984], [3.178308, 2.700109, 21.322689], [-0.0, 0.0, -0.0], [-0.0, 0.0, 7.753705], [-0.0, 0.0, 15.50741], [2.737, 2.737, 7.753705], [2.737, 2.737, 15.50741], [-0.0, 0.0, 3.876853], [-0.0, 0.0, 11.630558], [-0.0, 0.0, 19.384263], [2.737, 2.737, 3.876853], [2.737, 2.737, 11.630558], [2.737, 2.737, 19.384263], [2.772348, 5.310614, 1.938426], [2.772348, 5.310614, 9.692131], [2.772348, 5.310614, 17.445836], [5.46014, 2.621721, 1.938426], [5.46014, 2.621721, 9.692131], [5.46014, 2.621721, 17.445836], [2.701652, 0.163386, 5.815279], [2.701652, 0.163386, 13.568984], [0.01386, 2.852279, 5.815279], [0.01386, 2.852279, 13.568984], [0.01386, 2.852279, 21.322689], [1.084604, 1.651363, 22.785327], [1.084604, 1.651363, 30.236694], [1.084604, 1.651363, 37.688061], [3.821604, 1.085637, 23.585734], [3.821604, 1.085637, 31.037101], [3.821604, 1.085637, 38.488468], [3.821604, 1.085637, 0.400203], [1.652396, 4.388363, 22.785327], [1.652396, 4.388363, 30.236694], [1.652396, 4.388363, 37.688061], [4.389396, 3.822637, 23.585734], [4.389396, 3.822637, 31.037101], [4.389396, 3.822637, 38.488468], [4.389396, 3.822637, 0.400203], [0.581084, 0.195337, 25.048373], [0.581084, 0.195337, 32.49974], [0.581084, 0.195337, 39.951107], [2.155916, 2.932337, 25.048373], [2.155916, 2.932337, 32.49974], [2.155916, 2.932337, 39.951107], [1.084604, 1.651363, 27.311418], [1.084604, 1.651363, 34.762785], [1.084604, 1.651363, 42.214152], [3.821604, 1.085637, 26.511011], [3.821604, 1.085637, 33.962378], [3.821604, 1.085637, 41.413745], [1.652396, 4.388363, 27.311418], [1.652396, 4.388363, 34.762785], [1.652396, 4.388363, 42.214152], [4.389396, 3.822637, 26.511011], [4.389396, 3.822637, 33.962378], [4.389396, 3.822637, 41.413745], [4.892916, 5.278663, 21.322689], [4.892916, 5.278663, 28.774056], [4.892916, 5.278663, 36.225423], [4.892916, 5.278663, 43.67679], [3.318084, 2.541663, 28.774056], [3.318084, 2.541663, 36.225423], [3.318084, 2.541663, 43.67679], [0.0, 0.0, 23.185531], [0.0, 0.0, 30.636898], [0.0, 0.0, 38.088265], [2.737, 2.737, 23.185531], [2.737, 2.737, 30.636898], [2.737, 2.737, 38.088265], [2.737, 2.737, 0.0], [0.0, 0.0, 26.911214], [0.0, 0.0, 34.362581], [0.0, 0.0, 41.813948], [2.737, 2.737, 26.911214], [2.737, 2.737, 34.362581], [2.737, 2.737, 41.813948], [2.802261, 5.147082, 25.048373], [2.802261, 5.147082, 32.49974], [2.802261, 5.147082, 39.951107], [5.408739, 2.410082, 25.048373], [5.408739, 2.410082, 32.49974], [5.408739, 2.410082, 39.951107], [2.671739, 0.326918, 21.322689], [2.671739, 0.326918, 28.774056], [2.671739, 0.326918, 36.225423], [2.671739, 0.326918, 43.67679], [0.065261, 3.063918, 28.774056], [0.065261, 3.063918, 36.225423], [0.065261, 3.063918, 43.67679]]}, "structure_after_relaxing_A": {"symbols": ["O", "O", "O", "O", "O", "O", "O", "O", "O", "O", "O", "O", "O", "O", "O", "O", "O", "O", "O", "O", "O", "O", "O", "O", "O", "O", "O", "O", "O", "O", "O", "O", "O", "Sb", "Sb", "Sb", "Sb", "Sb", "Sb", "Sb", "Sb", "Sb", "Sb", "Sb", "Na", "Na", "Na", "Ag", "Ag", "Ag", "Na", "Na", "Ag", "Ag", "Ag", "O", "O", "O", "O", "O", "O", "O", "O", "O", "O", "O", "O", "O", "O", "O", "O", "O", "O", "O", "O", "O", "O", "O", "O", "O", "O", "O", "O", "O", "O", "O", "O", "O", "O", "O", "O", "O", "O", "O", "Ga", "Ga", "Ga", "Ga", "Ga", "Ga", "Ga", "Ga", "Ga", "Ga", "Ga", "Ga", "Ga", "Y", "Y", "Y", "Y", "Y", "Y", "Y", "Y", "Y", "Y", "Y", "Y", "Y"], "cell": [[5.474, 0.0, 0.0], [0.0, 5.474, 0.0], [0.0, 0.0, 45.539632]], "positions": [[1.116675, 1.507725, 45.06676], [1.185465, 1.547628, 7.369781], [1.189861, 1.547969, 15.126074], [3.854734, 1.126295, 8.024997], [3.864474, 1.138684, 15.788138], [1.529993, 4.290053, 45.096813], [1.619266, 4.347705, 7.482414], [1.621726, 4.35097, 15.23501], [4.288535, 3.926372, 8.137629], [4.283004, 3.935998, 15.886749], [0.487752, 0.137931, 1.974637], [0.451453, 0.141553, 9.692131], [0.469521, 0.145242, 17.440662], [2.313942, 2.844768, 1.950716], [2.295692, 2.773891, 9.692131], [2.279403, 2.792968, 17.440748], [1.196756, 1.54658, 4.276348], [1.185465, 1.547628, 12.014482], [1.22203, 1.502518, 19.813488], [3.879783, 1.142389, 3.599992], [3.854734, 1.126295, 11.359266], [3.795842, 1.062395, 19.106941], [1.618274, 4.355056, 4.1939], [1.619266, 4.347705, 11.901849], [1.675869, 4.394723, 19.710852], [4.302695, 3.945556, 3.497298], [4.288535, 3.926372, 11.246633], [4.325077, 3.889854, 18.919734], [5.006648, 5.341686, 5.833716], [5.022547, 5.332447, 13.568984], [3.181336, 2.697087, 5.812859], [3.178308, 2.700109, 13.568984], [3.185334, 2.615339, 21.244959], [-0.048829, -0.007702, 0.104225], [0.0, 0.0, 7.753705], [0.001127, -0.001516, 15.496731], [2.737, 2.737, 7.753705], [2.739554, 2.740886, 15.496309], [0.007295, 0.006821, 3.913214], [0.0, 0.0, 11.630558], [-0.017387, -0.014874, 19.361202], [2.737484, 2.747434, 3.857043], [2.737, 2.737, 11.630558], [2.759175, 2.751966, 19.355477], [2.760462, 5.285504, 2.01257], [2.772348, 5.310614, 9.692131], [2.771282, 5.304081, 17.401209], [5.49165, 2.628899, 1.944194], [5.46014, 2.621721, 9.692131], [5.464656, 2.589905, 17.415054], [2.702723, 0.180308, 5.821687], [2.701652, 0.163386, 13.568984], [0.009765, 2.851257, 5.814104], [0.01386, 2.852279, 13.568984], [0.009496, 2.862563, 21.474517], [1.21269, 1.540644, 22.862696], [1.084604, 1.651363, 30.236694], [1.08036, 1.653316, 37.692899], [3.864784, 1.109831, 23.507005], [3.821604, 1.085637, 31.037101], [3.821816, 1.083958, 38.492449], [3.725012, 0.955244, 0.233524], [1.733337, 4.433543, 22.921361], [1.652396, 4.388363, 30.236694], [1.654885, 4.38789, 37.692023], [4.31551, 3.89725, 23.67014], [4.389396, 3.822637, 31.037101], [4.385191, 3.8223, 38.495789], [4.448254, 3.748698, 0.208995], [0.55949, 0.186481, 25.081138], [0.581084, 0.195337, 32.49974], [0.577488, 0.183366, 39.932586], [2.151833, 2.922136, 25.087035], [2.155916, 2.932337, 32.49974], [2.161175, 2.92133, 39.948631], [1.09745, 1.642525, 27.331321], [1.084604, 1.651363, 34.762785], [1.074326, 1.626745, 42.181211], [3.833539, 1.095778, 26.507455], [3.821604, 1.085637, 33.962378], [3.818462, 1.064517, 41.427282], [1.664866, 4.390821, 27.324713], [1.652396, 4.388363, 34.762785], [1.640697, 4.372869, 42.189294], [4.409701, 3.80531, 26.542928], [4.389396, 3.822637, 33.962378], [4.397668, 3.800816, 41.435042], [4.946842, 5.31172, 21.245171], [4.891352, 5.281411, 28.782056], [4.892916, 5.278663, 36.225423], [4.913026, 5.285224, 43.660478], [3.322839, 2.538739, 28.786052], [3.318084, 2.541663, 36.225423], [3.25142, 2.545631, 43.687157], [0.042682, -0.078199, 23.208658], [0.0, 0.0, 30.636898], [-0.003092, -0.002566, 38.076897], [2.709823, 2.765788, 23.223376], [2.737, 2.737, 30.636898], [2.737535, 2.73401, 38.082824], [2.78537, 2.732995, 0.117339], [0.000249, -0.00077, 26.924168], [0.0, 0.0, 34.362581], [0.011724, -0.022384, 41.778176], [2.745007, 2.741651, 26.927708], [2.737, 2.737, 34.362581], [2.720312, 2.72414, 41.81531], [2.79716, 5.163507, 25.063268], [2.802261, 5.147082, 32.49974], [2.798614, 5.137159, 39.943387], [5.406672, 2.404229, 25.036215], [5.408739, 2.410082, 32.49974], [5.410174, 2.399724, 39.9415], [2.699104, 0.322163, 21.501372], [2.668776, 0.329828, 28.777477], [2.671739, 0.326918, 36.225423], [2.661343, 0.312747, 43.667217], [0.066073, 3.063906, 28.764016], [0.065261, 3.063918, 36.225423], [0.029759, 3.01251, 43.644352]]}}, "run_times": ["r²SCAN relaxation of a strained layer in the DFT code, 4 runs (20 atoms): 23 to 104 s each on 16 vCPUs (AMD EPYC, Intel Xeon).", "r²SCAN bands and permittivity of a strained layer in the DFT code, 2 runs (20 atoms): 66 to 83 s each on 16 vCPUs (AMD EPYC, Intel Xeon).", "r²SCAN, HSE06, dielectric-dependent hybrid and spin–orbit levels of a strained layer in the DFT code, 2 runs (20 atoms): 134 to 197 s each on 16 vCPUs (Intel Xeon).", "r²SCAN relaxation of the superlattice (120 atoms): 191 s on 16 vCPUs (AMD EPYC)."]}